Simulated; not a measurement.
{"material": "amorphous SiO₂/largely crystalline HfO₂ with an oxide layer of 75% Ba and 25% Sr", "family": "dipole layers between amorphous silica and largely crystalline hafnia", "design": {"dopant": "Sr", "codopant": "Ba", "share": 75}, "added_cations_1e14_per_cm2": {"Ba": 5.44, "Sr": 1.81}, "method": "Learned potentials made this structure. NEP89 quenched the two films, and PET-MAD relaxed them, and then, with every mass set to 25 u, melted the middle of the stack at 5000 K, held it at 3200 K for 4.5 ps, cooled it to 1400 K in 9 ps and then to 100 K, and relaxed it. r²SCAN at 500 eV (PAW, Γ point, dipole correction) then relaxed it for up to 12 steps, towards 0.12 eV/Å. Atoms tagged 0 stayed where the potentials put them, and those tagged 2 moved as one body. The undoped stacks' and crystalline oxides' values were calculated beforehand in the DFT code, with the same PAW files. A threshold shift is the vacuum step of a blank, which is the same stack with a layer of HfO₂, less this stack's.", "check_against_measurements": "This method missed its check: for six elements, differences between mean shifts were 0.32 V off, where 0.25 was allowed and predicting no change gives 0.44. That supports a large change's direction, and not its size. The other quantities are unchecked. No measured shift was compared for Ba. Measured with Sr alone, in other stacks: the most negative of five caps of unknown dose (Kirsch et al., Applied Physics Letters, 2008), whose shifts were 0.25 to 0.6 V in size (Sivasubramani et al., VLSI Symposium 2007).", "limits": "There is no silicon channel, gate metal or fixed charge, and the layer was put at the interface by hand. The potentials have no explicit long-range electrostatics. PET-MAD's energies favour large dipoles more than r²SCAN's do, so it probably exaggerates differences between layers. The slab's free faces can set its gap. The melt's height is fixed by an assumed volume for each oxide, which the added thickness mostly repeats.", "note": "This is one small glass. Its step scatters from glass to glass by 0.6 to 1.2 V, depending on the layer, so only the mean of many is a prediction. A state's shares are as the DFT code divides it among the atoms, and another division would give other shares.", "zero_of_the_shifts": "The blank only adds HfO₂ to HfO₂, which should shift nothing, yet its vacuum step lies 0.26 ± 0.05 V from that of the stack with no layer, for an unknown cause. So the zero of these shifts is unsure by about that much, and those from the blank were mostly more negative than the measured ones.", "threshold_shift_of_all_cells_V": {"mean": -1.369, "standard_error": 0.078, "cells": 128, "mean_from_the_stack_with_no_layer": -1.104}, "r2SCAN": {"vacuum_step_hafnia_less_silica_eV": 0.176, "slab_gap_eV": 2.526, "highest_filled_state_shares": {"O": 0.95, "Si": 0.0, "Hf": 0.05, "Ba": 0.0, "Sr": 0.0}, "lowest_empty_state_shares": {"O": 0.51, "Si": 0.49, "Hf": 0.0, "Ba": 0.0, "Sr": 0.0}, "threshold_shift_V": -2.037, "largest_force_left_eV_per_angstrom": 0.057, "dopants": {"Ba": {"effective_coordination_number": 6.13, "oxygen_bond_angstrom": 2.743, "share_of_its_oxygens_on_Si": 0.58, "share_of_its_oxygens_on_Hf": 0.5}, "Sr": {"effective_coordination_number": 5.18, "oxygen_bond_angstrom": 2.514, "share_of_its_oxygens_on_Si": 0.67, "share_of_its_oxygens_on_Hf": 0.42}}, "Si_O_Si_bridges": 42, "oxygens_on_one_Si": 11, "O_O_bonds": 0}, "structure_from_the_learned_potentials": {"cell_angstrom": [10.5, 10.5, 29.0], "elements": "O O O O Si O Si O O O O O Si O O Si Si Si O Si Si O O O Si O Si O O Si O O O Si O O O O O Si Si O O Si O O O O O Si Si O O O O O O Si Si O Si O O O Si Si O O Si O O Si O Hf Hf O O O O O O O O O O O O Hf O O Hf Hf O O O Hf Hf O O Hf O Hf Hf O Hf Hf Hf Hf O O Hf O Hf O O O O O O O O O O Hf O O O O Hf Hf Hf Hf O O O O Hf O Hf O O Hf O O O Ba Ba Ba Sr O Sr O O Ba O O Ba O Ba O", "tags": "0100111100100001010001101111000100100000111011001000101111110001101011012121122222111221122212221112111211211122221211112111212221121222222121111111111111111111", "positions_angstrom": [[7.958, 3.794, 7.385], [6.25, 8.62, 9.756], [5.118, 6.359, 5.085], [9.864, 5.05, 5.834], [2.929, 9.658, 9.403], [0.816, 2.883, 9.536], [3.413, 4.626, 10.42], [7.919, 8.417, 11.612], [9.252, 0.925, 7.536], [0.346, 1.408, 5.403], [4.804, 5.552, 10.294], [6.62, 9.999, 7.399], [1.799, 3.466, 8.347], [5.679, 4.941, 7.174], [5.818, 0.955, 5.226], [0.979, 1.435, 10.263], [1.825, 1.175, 6.081], [8.423, 6.89, 11.355], [1.164, 7.209, 6.292], [4.845, 2.131, 5.776], [5.746, 4.946, 5.541], [6.477, 3.717, 9.463], [1.339, 2.647, 14.442], [1.703, 10.051, 6.086], [4.871, 3.827, 12.796], [6.166, 10.284, 12.06], [0.037, 7.486, 14.643], [4.329, 5.027, 13.713], [5.318, 7.782, 7.414], [0.31, 5.913, 6.866], [3.46, 8.271, 5.74], [3.876, 3.46, 11.524], [8.858, 8.914, 8.565], [5.643, 9.071, 8.348], [3.039, 8.926, 10.792], [2.117, 8.838, 8.165], [7.311, 4.863, 5.076], [4.976, 3.59, 5.024], [1.847, 2.175, 7.369], [2.095, 8.552, 6.566], [9.586, 7.614, 8.996], [8.793, 6.084, 12.654], [7.755, 0.201, 9.961], [9.296, 1.217, 5.907], [0.576, 8.399, 13.458], [3.227, 3.832, 8.987], [4.357, 10.012, 8.666], [9.771, 6.56, 7.891], [8.648, 4.449, 14.723], [6.4, 3.652, 7.858], [5.002, 7.804, 5.814], [8.697, 2.614, 5.33], [7.44, 6.039, 10.402], [8.28, 0.032, 5.357], [10.262, 0.393, 9.872], [6.311, 4.314, 12.067], [2.211, 5.516, 10.86], [8.99, 0.1, 8.92], [9.614, 4.991, 13.579], [2.298, 0.655, 9.729], [6.719, 10.214, 5.761], [3.318, 1.574, 5.503], [5.481, 2.404, 7.286], [5.103, 2.493, 13.658], [0.339, 2.435, 13.207], [8.514, 4.124, 5.888], [1.068, 1.644, 11.877], [6.064, 8.851, 5.137], [6.258, 4.898, 10.554], [9.819, 7.167, 10.472], [1.253, 4.799, 7.598], [6.913, 9.592, 10.884], [6.314, 2.433, 22.152], [9.132, 9.349, 19.88], [7.779, 2.431, 23.544], [0.315, 5.875, 14.351], [10.064, 6.448, 18.07], [1.061, 5.934, 22.155], [1.062, 9.438, 22.152], [1.064, 2.437, 22.162], [9.037, 9.447, 21.954], [3.825, 7.687, 23.911], [5.026, 0.613, 20.279], [5.293, 5.965, 18.437], [2.53, 4.123, 19.694], [6.632, 4.179, 23.974], [3.788, 9.448, 21.955], [8.874, 8.608, 16.69], [2.451, 7.727, 19.887], [3.824, 4.185, 23.921], [5.201, 7.682, 22.445], [7.784, 5.93, 23.543], [10.176, 4.207, 20.345], [1.387, 7.686, 23.964], [9.04, 2.434, 21.962], [5.195, 0.684, 22.444], [6.183, 4.031, 18.454], [2.554, 9.216, 17.661], [7.53, 9.777, 18.726], [10.446, 0.686, 22.446], [2.488, 0.742, 19.641], [6.247, 7.757, 18.791], [3.474, 9.494, 19.783], [6.637, 7.681, 23.97], [3.56, 5.866, 19.673], [4.135, 9.639, 16.268], [7.784, 9.435, 23.541], [3.51, 2.458, 19.914], [10.176, 9.214, 18.176], [9.881, 0.713, 20.252], [2.534, 5.934, 23.541], [6.311, 9.433, 22.155], [2.532, 2.435, 23.549], [9.071, 4.185, 23.918], [8.059, 4.655, 18.849], [1.38, 0.684, 23.973], [5.706, 0.495, 16.519], [5.047, 4.142, 20.29], [2.487, 6.102, 17.906], [10.12, 2.534, 17.885], [9.071, 0.683, 23.919], [10.357, 7.72, 20.341], [4.701, 2.421, 18.274], [9.232, 5.972, 19.828], [6.628, 0.684, 23.97], [7.121, 7.698, 16.975], [3.822, 0.686, 23.917], [1.383, 4.188, 23.976], [10.449, 7.686, 22.442], [6.049, 0.698, 18.47], [1.298, 7.64, 18.17], [10.448, 4.183, 22.45], [7.853, 7.506, 19.905], [9.038, 5.936, 21.958], [9.076, 7.688, 23.911], [3.791, 5.931, 21.958], [2.533, 9.438, 23.539], [3.789, 2.438, 21.963], [5.196, 4.18, 22.449], [8.807, 10.272, 15.775], [6.312, 5.929, 22.159], [9.24, 2.554, 19.59], [4.938, 7.729, 20.36], [4.472, 8.335, 14.907], [8.909, 7.662, 14.844], [3.652, 3.115, 15.77], [7.365, 2.072, 15.021], [0.812, 0.63, 16.605], [10.136, 4.554, 16.686], [6.145, 4.007, 16.507], [9.09, 9.826, 13.362], [9.554, 1.563, 13.591], [7.326, 2.198, 18.931], [6.325, 6.25, 15.019], [3.116, 0.503, 15.352], [10.305, 3.898, 12.626], [2.805, 7.118, 12.645], [0.537, 7.952, 16.111], [3.708, 0.465, 12.712], [4.952, 9.326, 18.328]]}, "structure_after_r2SCAN": {"cell_angstrom": [10.5, 10.5, 29.0], "elements": "O O O O Si O Si O O O O O Si O O Si Si Si O Si Si O O O Si O Si O O Si O O O Si O O O O O Si Si O O Si O O O O O Si Si O O O O O O Si Si O Si O O O Si Si O O Si O O Si O Hf Hf O O O O O O O O O O O O Hf O O Hf Hf O O O Hf Hf O O Hf O Hf Hf O Hf Hf Hf Hf O O Hf O Hf O O O O O O O O O O Hf O O O O Hf Hf Hf Hf O O O O Hf O Hf O O Hf O O O Ba Ba Ba Sr O Sr O O Ba O O Ba O Ba O", "tags": "0100111100100001010001101111000100100000111011001000101111110001101011012121122222111221122212221112111211211122221211112111212221121222222121111111111111111111", "positions_angstrom": [[7.958, 3.794, 7.385], [6.23, 8.611, 9.75], [5.118, 6.359, 5.085], [9.864, 5.05, 5.834], [2.929, 9.648, 9.414], [0.838, 2.886, 9.542], [3.454, 4.655, 10.323], [7.98, 8.437, 11.502], [9.252, 0.925, 7.536], [0.346, 1.408, 5.403], [4.828, 5.593, 10.166], [6.62, 9.999, 7.399], [1.799, 3.466, 8.347], [5.679, 4.941, 7.174], [5.818, 0.955, 5.226], [0.975, 1.466, 10.326], [1.825, 1.175, 6.081], [8.43, 6.894, 11.313], [1.164, 7.209, 6.292], [4.845, 2.131, 5.776], [5.746, 4.946, 5.541], [6.494, 3.719, 9.455], [1.224, 3.024, 14.492], [1.703, 10.051, 6.086], [4.888, 3.85, 12.692], [6.265, 10.251, 12.069], [-0.189, 7.722, 14.456], [4.24, 5.033, 13.566], [5.318, 7.782, 7.414], [0.31, 5.913, 6.866], [3.46, 8.271, 5.74], [3.931, 3.477, 11.396], [8.858, 8.914, 8.565], [5.643, 9.071, 8.348], [3.078, 8.883, 10.777], [2.117, 8.838, 8.165], [7.311, 4.863, 5.076], [4.976, 3.59, 5.024], [1.847, 2.175, 7.369], [2.095, 8.552, 6.566], [9.584, 7.607, 9.005], [8.64, 6.082, 12.633], [7.729, 0.218, 9.914], [9.296, 1.217, 5.907], [0.307, 8.632, 13.26], [3.257, 3.828, 8.907], [4.357, 10.012, 8.666], [9.771, 6.56, 7.891], [8.74, 4.616, 14.849], [6.4, 3.652, 7.858], [5.002, 7.804, 5.814], [8.697, 2.614, 5.33], [7.462, 6.087, 10.295], [8.28, 0.032, 5.357], [10.244, 0.441, 9.9], [6.312, 4.435, 12.015], [2.221, 5.516, 10.732], [9.002, 0.107, 8.926], [9.563, 5.107, 13.593], [2.276, 0.629, 9.803], [6.719, 10.214, 5.761], [3.318, 1.574, 5.503], [5.481, 2.404, 7.286], [5.185, 2.524, 13.538], [0.296, 2.595, 13.251], [8.514, 4.124, 5.888], [1.025, 1.76, 11.929], [6.064, 8.851, 5.137], [6.275, 4.958, 10.486], [9.852, 7.118, 10.463], [1.253, 4.799, 7.598], [6.94, 9.578, 10.839], [5.889, 2.699, 21.918], [8.688, 9.63, 19.656], [7.354, 2.696, 23.31], [0.251, 6.132, 14.18], [9.553, 6.697, 17.778], [0.636, 6.199, 21.921], [0.637, 9.704, 21.917], [0.639, 2.702, 21.927], [8.612, 9.712, 21.72], [3.4, 7.953, 23.676], [4.599, 0.868, 20.045], [4.825, 6.213, 18.235], [2.095, 4.328, 19.364], [6.206, 4.445, 23.74], [3.364, 9.713, 21.721], [8.542, 8.654, 16.499], [2.061, 7.954, 19.719], [3.399, 4.451, 23.687], [4.776, 7.947, 22.211], [7.359, 6.196, 23.309], [9.83, 4.484, 20.084], [0.962, 7.952, 23.729], [8.615, 2.7, 21.728], [4.77, 0.949, 22.21], [5.739, 4.271, 18.293], [2.138, 9.419, 17.499], [7.045, 10.006, 18.586], [10.02, 0.952, 22.212], [2.072, 0.978, 19.385], [5.844, 8.003, 18.588], [3.078, 9.726, 19.57], [6.212, 7.947, 23.736], [3.121, 6.092, 19.459], [3.724, 9.762, 16.061], [7.359, 9.701, 23.306], [3.077, 2.683, 19.694], [9.753, 9.458, 17.966], [9.41, 1.0, 19.993], [2.109, 6.199, 23.306], [5.886, 9.698, 21.921], [2.107, 2.7, 23.315], [8.646, 4.451, 23.684], [7.522, 4.806, 19.002], [0.955, 0.949, 23.739], [5.213, 0.732, 16.289], [4.564, 4.402, 20.08], [1.934, 6.332, 17.725], [9.676, 2.843, 17.623], [8.646, 0.949, 23.685], [9.971, 7.976, 20.07], [4.306, 2.674, 18.075], [8.815, 6.214, 19.599], [6.203, 0.949, 23.735], [6.743, 7.86, 16.781], [3.397, 0.952, 23.683], [0.958, 4.453, 23.741], [10.024, 7.952, 22.208], [5.605, 0.924, 18.237], [0.82, 7.939, 18.087], [10.023, 4.449, 22.215], [7.45, 7.752, 19.691], [8.613, 6.202, 21.724], [8.651, 7.953, 23.677], [3.366, 6.197, 21.724], [2.108, 9.704, 23.305], [3.364, 2.704, 21.729], [4.771, 4.446, 22.215], [8.415, 10.371, 15.667], [5.888, 6.195, 21.924], [8.794, 2.873, 19.33], [4.537, 8.009, 20.137], [4.148, 8.531, 14.643], [8.667, 7.805, 14.628], [3.604, 3.051, 15.527], [7.436, 2.386, 15.34], [0.416, 0.826, 16.391], [10.668, 4.819, 16.656], [5.866, 4.302, 16.357], [8.735, 10.069, 13.3], [9.598, 1.665, 13.76], [6.942, 2.4, 18.498], [6.159, 6.367, 14.806], [2.706, 0.56, 15.082], [10.19, 3.996, 12.602], [2.573, 7.093, 12.625], [0.248, 8.189, 15.942], [3.791, 0.382, 12.651], [4.535, 9.541, 18.091]]}, "run_times": ["melt and quench of 2 cells with the learned potential PET-MAD, 64 runs (160 atoms): 3,698 to 8,943 s each on 4 vCPUs (AMD EPYC, Intel Xeon).", "r²SCAN relaxation, 128 runs (160 atoms): 133 to 767 s each on 16 vCPUs (AMD EPYC, Intel Xeon).", "HSE06 single point, 4 runs (160 atoms): 456 to 1,087 s each on 16 vCPUs (AMD EPYC, Intel Xeon)."]}